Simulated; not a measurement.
{"formula": "Cs2LiGeCl5", "space_group": "Cmc2_1", "property": "spin–orbit splittings at the band edges", "method": {"name": "r²SCAN with spin–orbit coupling", "program": "dft", "known_error": "In our tests on 11 semiconductors with no atom heavier than tellurium, r²SCAN's split-off energies were typically 5% under the measured ones (in Carrier and Wei, arXiv:cond-mat/0403409), while its gaps are usually too narrow, and its spin splittings have had only one test against measurement (Sakano et al., arXiv:1205.3005)."}, "notes": ["The bands, and so the gap, were made self-consistent with spin–orbit coupling, with no atom moved.", "Coordinates of k are in the reciprocal axes of the conventional cell.", "The remaining notes are on the crystal's structure and ground state.", "The gap of a halide in r²SCAN+rVV10 is typically 25 to 35% too narrow, by our tests."], "structure": {"cell": {"a": 4.143, "b": 19.417, "c": 13.486}, "sites": [["Cs", "4a", 0, 0.1009, 0], ["Cs", "4a", 0, 0.1302, 0.3912], ["Li", "4a", 0, 0.4344, 0.2252], ["Ge", "4a", 0, 0.213, 0.6725], ["Cl", "4a", 0, 0.06, 0.6374], ["Cl", "4a", 0, 0.2754, 0.0446], ["Cl", "4a", 0, 0.3109, 0.3045], ["Cl", "4a", 0, 0.3355, 0.6926], ["Cl", "4a", 0, 0.4975, 0.3679]], "relaxed_in": "r²SCAN+rVV10", "starting_structure": "a calculated one from the Alexandria database"}, "values": {"r²SCAN_gap_without_the_coupling_eV": 3.16, "r²SCAN_gap_with_the_coupling_eV": 3.15, "valence_top_at": "near k = (0.32, 0.99, 0)", "conduction_bottom_at": "zone-boundary point k = (0, 1, 0)", "valence_spin_splitting_meV": 3, "conduction_spin_splitting_meV": 0, "conduction_spin_splitting_coefficient_α_eV_Å": "under 0.05"}, "ground_state": {"method": "r²SCAN+rVV10", "program": "dft", "energy_above_hull_meV_per_atom": 61, "magnetic_order": "none"}, "notes_on_the_results": {"notes": ["Without the coupling, neither edge is a threefold level that lies clear of the other bands, so no split-off energy is given.", "Spins at the valence edge: the band's two branches lie 2.8 meV apart. The edge is a valley away from the k-points at which time reversal makes them meet, so it has no linear coefficient.", "Spins at the conduction edge: the band's two branches lie within 1 meV of each other. Near the zone-boundary point k = (0, 1, 0) they have no splitting that is linear in k, or one with a coefficient under 0.05 eV Å. The fit gives about 0.025, which is too small to be resolved here."]}, "run_times": {"this_property": ["r²SCAN single point, 2 runs (18 atoms): 18 s (20 k-points) and 51 s (80 k-points) on 4 vCPUs (Intel Xeon).", "r²SCAN single point with band energies, 2 runs (18 atoms, 20 k-points): 20 s (bands at 27 k-points) and 25 s (bands at 55 k-points) on 16 vCPUs (Intel Xeon).", "r²SCAN single point with band energies (18 atoms, 20 k-points, bands at 14 k-points): 31 s on 4 vCPUs (Intel Xeon).", "r²SCAN+SOC single point with band energies (18 atoms, 20 k-points, with a search for the band edges over many further k-points): 2.5 min on 16 vCPUs (Intel Xeon).", "Together these used 59 vCPU-minutes."]}}